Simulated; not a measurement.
{"formula": "MnPtGa", "space_group": "P-62m", "property": "relaxed structure and formation energy", "method": {"name": "r²SCAN", "program": "our DFT code", "known_error": "On magnetic metals in our tests, it missed measured formation enthalpies by 0.08 eV per atom and volumes by 2% on average. Its competing phases and elements may have used any of our builds. Put on one zero, their energies agreed within 0.13 meV per atom in nine of ten, but about one magnetic run in fifty ended in another state."}, "notes": ["A learned potential took the relaxation's first steps, and DFT finished it. No distortion of lower symmetry was looked for, except any that an order of spins or orbitals brings, so the crystal may be unstable against one.", "The values with spin–orbit coupling rest on a further run, with no atom moved and the spins started along c. All the others leave it out. In our tests on six compounds, our DFT code and VASP differed by 0.01 eV per atom on average in the coupling's effect on the formation energy.", "The hull is built from a list of measured and predicted phases of these elements, in the same method. Most of those were relaxed by a learned potential and then loosely by DFT, which in a few left the potential's cell as it was.", "In our tests the cohesive energies of 22 transition metals missed by 0.4 eV per atom on average, and a compound carries its elements' errors in proportion.", "The states at the Fermi level are averaged over about 0.1 eV.", "A label such as Pt1 counts that element's sites, in the structure's order.", "The formation energy is relative to antiferromagnetic δ-Mn (lower in r²SCAN than its usual form), fcc Pt and α-Ga.", "r²SCAN can give a metal moments that are too large, or that the real one lacks, and can choose the wrong order.", "r²SCAN's large moments on Mn made several metals' volumes over 5% too large in our tests."], "caution": "Some of these results are doubtful; see the notes after them.", "values": {"formation_energy_eV_per_atom": -0.629, "energy_above_hull_meV_per_atom": 27, "cohesive_energy_eV_per_atom": 4.55, "band_gap_eV": 0.0, "states_at_fermi_level_per_eV_per_atom": 0.38, "unenhanced_sommerfeld_coefficient_mJ_per_K2_per_mol_of_atoms": 0.89, "density_g_per_cm3": 11.7, "volume_Å3_per_atom": 15.13, "magnetic_order": "ferromagnetic", "kind_of_order_is_decided_in_this_method": true, "net_moment_μB_per_formula_unit": 4.05, "formation_energy_with_spin_orbit_eV_per_atom": -0.617, "band_gap_with_spin_orbit_eV": 0.0, "states_at_fermi_level_with_spin_orbit_per_eV_per_atom": 0.33, "dimensions_of_bonding": 3, "is_polar": false, "nearest_neighbours_Å": {"Pt–Ga": 2.58, "Mn–Pt": 2.72}, "neighbours": {"Mn": "5 Pt (4 at 2.72 and 1 at 2.74 Å), 6 Ga (2 at 2.82 and 4 at 2.90 Å) and 2 Mn at 2.98 Å", "Pt1": "6 Ga at 2.60 Å, 3 Mn at 2.74 Å and 2 Pt at 2.98 Å", "Pt2": "3 Ga at 2.58 Å, 6 Mn at 2.72 Å and 2 Pt at 2.98 Å", "Ga": "4 Pt (2 at 2.58 and 2 at 2.60 Å), 6 Mn (2 at 2.82 and 4 at 2.90 Å) and 2 Ga at 2.98 Å [anticuboctahedron]"}, "lowest_mixture_of_other_formulas": [{"formula": "Mn2PtGa", "space_group": "P4/mmm", "share_of_atoms": 0.444, "formation_energy_eV_per_atom": -0.538, "structure_is_by_analogy": true}, {"formula": "PtGa2", "space_group": "Fm-3m", "share_of_atoms": 0.333, "formation_energy_eV_per_atom": -0.63, "structure_is_from": "the Materials Project"}, {"formula": "MnPt", "space_group": "P4/mmm", "share_of_atoms": 0.222, "formation_energy_eV_per_atom": -0.76, "structure_is_from": "the Materials Project"}], "energy_above_that_mixture_meV_per_atom": -11}, "measured": ["Measured on MnGaPt (P63/mmc): saturation moment per atom 1.1 μB (single crystal, 2 K, SQUID-VSM magnetometry).", "Measured on MnPtGa (Ni2In type, P63/mmc): saturation moment per atom 1.05 μB (powder, magnetometry).", "Measured on MnPtGa (Ni2In type, P63/mmc): saturation moment per atom 0.8767 μB (powder, 4 K, VSM magnetometry).", "Measured on MnGaPt (P63/mmc): volume 15.08 Å³/atom (diffraction)."], "structure": {"cell": {"a": 7.267, "c": 2.976}, "sites": [["Mn", "3f", 0.3774, 0, 0], ["Pt", "1a", 0, 0, 0], ["Pt", "2d", "1/3", "2/3", 0.5], ["Ga", "3g", 0.7063, 0, 0.5]], "relaxed_in": "r²SCAN", "before_relaxation": {"source": "a calculated one from the Alexandria database", "space_group": "P-62m", "cell": {"a": 7.302, "c": 2.967}, "sites": [["Mn", "3f", 0.3765, 0, 0], ["Pt", "1a", 0, 0, 0], ["Pt", "2d", "1/3", "2/3", 0.5], ["Ga", "3g", 0.7054, 0, 0.5]]}}, "notes_on_the_results": {"notes": ["The crystal lies 27 meV per atom above another structure of this formula, a measured one (COD 1523336) in space group P6_3/mmc. That structure has a formation energy of −0.656 eV per atom and 15.1 Å³ per atom, and is listed with 6 atoms in its primitive cell. On its own mesh of k-points, that structure's gap is zero in r²SCAN."]}, "run_times": {"relaxation_and_ground_state": ["The learned potential PET-OMat, first guess at the structure, which DFT may not use (9 atoms): 10 s on 4 vCPUs (Intel Xeon).", "Our DFT code, r²SCAN single point, 8 runs (spin-polarised): from 12 s (9 atoms, 300 k-points, light settings) to 42 s (9 atoms, 833 k-points) on 4 vCPUs (AMD EPYC), summing to 3.1 min.", "Our DFT code, r²SCAN single point, 7 runs (spin-polarised): from 15 s (18 atoms, 216 k-points, light settings) to 32 s (18 atoms, 441 k-points) on 16 vCPUs (AMD EPYC), summing to 2.7 min.", "Our DFT code, r²SCAN relaxation, 6 runs (spin-polarised): from 14 s (9 atoms, 325 k-points, 6 steps) to 53 s (9 atoms, 833 k-points, 5 steps) on 16 vCPUs (AMD EPYC), summing to 3.4 min.", "Our DFT code, r²SCAN single point with band energies (9 atoms, 882 k-points, bands at 156 k-points, spin-polarised): 24 s on 16 vCPUs (AMD EPYC).", "Our DFT code, r²SCAN single point with density of states (9 atoms, 160 k-points, 1,280-point k-mesh for the density of states, spin-polarised): 16 s on 16 vCPUs (AMD EPYC).", "Our DFT code, r²SCAN+SOC single point with density of states (9 atoms, 160 k-points, 1,280-point k-mesh for the density of states): 25 s on 16 vCPUs (AMD EPYC).", "Together these used 2.1 vCPU-hours."]}}